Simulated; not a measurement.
{"formula": "Li4HgAs2", "space_group": "R-3m", "property": "Bader charges", "method": {"name": "r²SCAN, with Bader's analysis of the density", "program": "our DFT code", "known_error": "In our tests on over 100 crystals, our DFT code's and VASP's mean charges of an element differed by 0.01 e in the median, and by about 0.3 e at most, in perchlorates, where our DFT code's match a calculation with all the electrons."}, "notes": ["A Bader charge is not an oxidation state: in a salt it's usually smaller, and in an alloy it also counts how the atoms share the space.", "Our own script averages the atoms' charges, and gives any maximum of the density on a bond between two like atoms of a non-metal or metalloid to those atoms.", "The values leave out spin–orbit coupling.", "The remaining notes are on the crystal's structure and ground state.", "With spin–orbit coupling a gap in r²SCAN is usually too narrow, so it needn't be nearer the real one than the gap without."], "caution": "The crystal's structure or ground state is in some doubt; see the notes after the results.", "values": {"mean_charges_e": {"Li": 0.87, "Hg": -0.1, "As": -1.69}, "mean_basin_volumes_Å3": {"Li": 4.0, "Hg": 39.2, "As": 45.3}}, "structure": {"cell": {"a": 4.492, "c": 25.048}, "sites": [["Li", "6c", 0, 0, 0.2062], ["Li", "6c", 0, 0, 0.4181], ["Hg", "3a", 0, 0, 0], ["As", "6c", 0, 0, 0.0993]], "relaxed_in": "r²SCAN", "starting_structure": "a calculated one, made by putting other elements into a structure from the Materials Project or the Crystallography Open Database and relaxing it with the learned potential PET-OMat"}, "ground_state": {"method": "r²SCAN", "program": "our DFT code", "energy_above_hull_meV_per_atom": 1, "magnetic_order": "none"}, "notes_on_the_results": {"notes": ["The remaining notes are on the crystal's structure and ground state.", "Without spin–orbit coupling, a narrow gap in r²SCAN of a compound of Sb, Te, Hg or Tl can be too wide as well as too narrow."]}, "run_times": {"this_property": ["Our DFT code, r²SCAN single point with Bader charges (7 atoms, 338 k-points): 9 s on 4 vCPUs (Intel Xeon)."]}}